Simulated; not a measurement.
{"formula": "Ba3Sn2", "space_group": "P4_32_12", "property": "Mössbauer parameters", "of": {"nucleus": "119Sn"}, "method": {"name": "r²SCAN", "program": "dft", "known_error": "In our tests its isomer shifts missed 27 measured ones by 0.12 mm/s on average, and its splittings were typically a quarter off, and too large for tin(II)."}, "notes": ["The parameters are for atoms at rest. Velocities are for the γ ray of 23.87 keV. The splitting has the sign of eQVzz, for the excited level's tabulated quadrupole moment Q of −132 mb (Stone, IAEA, INDC(NDS)-0833, 2021).", "The isomer shift is against CaSnO₃ or SnO₂, from the density at the nucleus by a straight line that is fitted to the measured shifts of 27 sites. How well it ranks similar crystals hasn't been tested.", "Spin–orbit coupling is left out, which can move the gradients at and beside Sn. In our tests it moved some heavy elements' by next to nothing, and Bi's in Bi₂Se₃ by over half."], "structure": {"cell": {"a": 6.68, "c": 18.02}, "sites": [["Ba", "4a", 0.1766, 0.1766, 0], ["Ba", "8b", 0.0835, 0.341, 0.3861], ["Sn", "8b", 0.0852, 0.1723, 0.7974]], "relaxed_in": "r²SCAN", "starting_structure": "a calculated one from the Materials Project"}, "values": {"sites": {"Sn": {"isomer_shift_mm_per_s": 1.94, "quadrupole_splitting_mm_per_s": -1.28, "Vzz_1e21_V_per_m2": 15.2, "asymmetry": 0.24, "Vzz_axis": "towards a neighbouring Sn"}}}, "ground_state": {"method": "r²SCAN", "program": "dft", "energy_above_hull_meV_per_atom": 0, "magnetic_order": "none"}, "notes_on_the_results": {"notes": ["By Löwdin's projections, Sn's valence shell holds 1.38 s and 3.06 p electrons, of which the p orbital along the axis of Vzz holds 0.84 electrons, and the two across it 1.11 each on average. These counts move charge from anions to cations, so they compare only between sites with like neighbours, and to about 0.03 electron. In our tests such counts followed large changes of a gradient, but not always those of about 10%. In a few test crystals an s electron was worth about +3.6 mm/s of shift, and a p electron −0.4.", "The remaining notes are on the crystal's structure and ground state.", "At its size, the gap in r²SCAN is typically 20 to 40% too narrow, by our tests, and can be under half the real one."]}, "run_times": {"this_property": ["r²SCAN single point with electric field gradients (20 atoms, 50 k-points): 44 s on 4 vCPUs (AMD EPYC).", "r²SCAN single point (20 atoms, 50 k-points): 56 s on 4 vCPUs (AMD EPYC).", "Together these used 6.7 vCPU-minutes."]}}